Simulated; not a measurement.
{"formula": "RbAg2TcCl8", "space_group": "P-1", "property": "magnetic ground state among collinear orders", "method": {"name": "r²SCAN+rVV10", "program": "dft", "known_error": "On oxides and halides that come out as metals without a U in our tests, it told rightly whether a magnet has a net moment or is an antiferromagnet in 25 of 44, and gave moments to 32 of 38 that have no magnetic order. Its competing phases and elements may have used any of our builds. Put on one zero, their energies agreed within 0.13 meV per atom in nine of ten, but about one magnetic run in fifty ended in another state."}, "notes": ["The moments are spins alone, and a site's is that within a sphere whose radius is about 0.4 of its atom's shortest bond. That holds only a third to three quarters of a 4d or 5d ion's spin.", "A label such as Cl1 counts that element's sites, in the structure's order.", "Without a U, r²SCAN+rVV10 can turn an insulating oxide or halide with moments into a metal.", "r²SCAN+rVV10 can give a metal moments that are too large, or that the real one lacks, and can choose the wrong order."], "caution": "Some of these results are doubtful; see the notes after them.", "structure": {"cell": {"a": 6.388, "b": 6.169, "c": 7.818, "alpha": 77.56, "beta": 85.49, "gamma": 85.59}, "sites": [["Rb", "1a", 0, 0, 0], ["Ag", "2i", 0.4762, 0.5288, 0.2294], ["Tc", "1g", 0, 0.5, 0.5], ["Cl", "2i", 0.0413, 0.5544, 0.784], ["Cl", "2i", 0.1811, 0.8204, 0.3801], ["Cl", "2i", 0.3246, 0.2838, 0.5183], ["Cl", "2i", 0.4906, 0.2151, 0.0654]], "relaxed_in": "r²SCAN+rVV10", "starting_structure": "a calculated one from the Alexandria database"}, "values": {"magnetic_order": "antiferromagnetic", "kind_of_order_is_decided_in_this_method": true, "net_moment_μB_per_formula_unit": 0.0, "site_moments_μB": {"Ag": [0.18, -0.18], "Tc": [2.01, -2.01], "Cl1": [0.05, -0.05], "Cl2": [0.04, -0.04], "Cl4": [0.21, -0.21]}, "list_of_orders": [{"order": "the ground state's order (spins opposed in none of the Tc–Tc pairs at 6.17 Å, all at 6.40 Å and all at 7.81 Å)", "energy_meV_per_magnetic_atom": -24}, {"order": "parallel spins with the moments on Ag and Cl reversed", "energy_meV_per_magnetic_atom": -17.2}, {"order": "spins opposed in all of the Tc–Tc pairs at 6.17 Å, all at 6.40 Å and none at 7.81 Å", "energy_meV_per_magnetic_atom": -17.0}, {"order": "spins opposed in all of the Tc–Tc pairs at 6.17 Å, none at 6.40 Å and all at 7.81 Å", "energy_meV_per_magnetic_atom": -10.8}, {"order": "parallel spins", "energy_meV_per_magnetic_atom": 0}]}, "ground_state": {"method": "r²SCAN+rVV10", "program": "dft", "energy_above_hull_meV_per_atom": 51}, "notes_on_the_results": {"notes": ["By their coarse meshes of k-points, the list's energies can be several meV off.", "The crystal's relaxation moved far from the starting structure.", "Spins are parallel out to 6.17 Å, and opposed in all of the Tc–Tc pairs at 6.39 Å and in all at 7.82 Å. The spins form alternating (101) layers, 5.0 Å apart. With its spins parallel, the net moment is 2.00 μB per formula unit, which counts the spin outside the spheres too.", "This is the lowest state found from 23 collinear starts. The list's distances and energies, per Tc, are from rougher runs with fewer k-points, on the structure relaxed from parallel spins. With the two compared states relaxed and with the full k-points, this state lies 4.1 meV per Tc below parallel spins. The list leaves out further states, from −9.4 up."]}}